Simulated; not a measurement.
{"material": "Ca(111) on ReB₂(10−10) (rhenium diboride structure)", "family": "metal films on borides", "design": {"metal": "Ca(111)", "substrate": "ReB2(10-10)"}, "interface": "Ca(111) on ReB₂(10−10) (rhenium diboride structure)", "metal_structure": "fcc", "model": "A clean film on a clean face, at 0 K. It is strained to a common cell with at least six of its atoms to a layer, and never to a smaller one or a multiple of that, even where the two lattices match, so it usually meets the face at many different sites. The work of adhesion is the work to part them, or twice the metal's surface energy if that is less. The contact angle follows from it by the Young–Dupré equation.", "method": "r²SCAN+rVV10 with PAW at 450 eV, in the DFT code. The learned potential PET-MAD searched for the face's reconstruction and the film's placing, and DFT relaxed the lowest that it found, with the ceramic's lower half held and the film's outer layers rigid. There is no dipole correction. Each material's crystal and surface energy, and an insulator's band edges, were calculated once beforehand, and aren't among this design's timed runs.", "check_against_measurements": {"summary": "The work of adhesion was compared with published wetting, mostly read at second hand (Samsonov 1973, Passerone 2006 and 2007, and others). Nearly all is of liquid drops, whose works were divided by 0.78, the median ratio of the liquids' measured tensions to the calculated surface energies. On 18 pairs, changes were 1.21 J/m² off, against 1.36 for predicting none. All 18 were calculated to wet fully, though 13 were measured at over 90°, perhaps on oxidised faces. Each value is then twice the metal's surface energy, whatever the substrate. With one disputed pair, Cu on TiB₂, the method is no better than predicting no change. The height is unchecked. Those pairs are all on TiB₂, ZrB₂ and HfB₂, so the other borides are unchecked, as are films of Sb, Bi and compounds.", "properties": {"work of adhesion": {"bar": "missed, with an error in a change of 1.21 J/m² where at most 0.45 was allowed, and 55% of signs right where 80% were needed", "least_change_taken_as_resolved": "1.3 J/m²"}}}, "caution": "Some of these results are doubtful; see the notes after them.", "work_of_adhesion_J_per_m2": 1.12, "work_to_part_J_per_m2": 2.92, "work_to_part_before_sides_relax_J_per_m2": 3.28, "work_to_part_by_PET_MAD_J_per_m2": 2.44, "given_back_as_sides_relax_J_per_m2": {"film": 0.28, "ceramic": 0.08}, "contact_angle_degrees": 0, "metal_surface_energy_J_per_m2": 0.56, "ceramic_surface_energy_mean_of_both_faces_J_per_m2": 3.74, "first_layer_above_highest_ceramic_atom_angstrom": 2.22, "first_layer_to_nearest_ceramic_atom": {"Ca–Re": {"least_angstrom": 2.93, "mean_angstrom": 3.03, "film_atoms": 8, "film_atoms_near_the_least": 8, "near_means_within_angstrom": 0.35}, "Ca–B": {"least_angstrom": 2.57, "mean_angstrom": 2.72, "film_atoms": 8, "film_atoms_near_the_least": 7, "near_means_within_angstrom": 0.35}}, "in_the_top_angstrom_of_a_cell_of_the_bare_face": "2 Re and 4 B", "area_angstrom2": 108.0, "film_principal_strains": [0.0553, -0.04], "angle_as_laid_between_film_shortest_in_plane_bond_and_face_shortest_repeat_degrees": 13.2, "k_mesh": [3, 2, 1], "crystals": ["ReB₂ is indexed in P63/mmc, with a = 2.897 Å, c = 7.457 Å, as DFT relaxed it. It started from the Crystallography Open Database's entry 2310090, which PET-MAD relaxed first."], "structure_relaxed_by_PET_MAD": {"cell_angstrom": [[2.897, 7.457, 0.0], [-11.589, 7.457, 0.0], [0.0, 0.0, 31.192]], "elements": ["Re", "Re", "Re", "Re", "Re", "B", "B", "B", "B", "B", "B", "B", "B", "B", "B", "Re", "Re", "Re", "Re", "Re", "B", "B", "B", "B", "B", "B", "B", "B", "B", "B", "Re", "Re", "Re", "Re", "Re", "B", "B", "B", "B", "B", "B", "B", "B", "B", "B", "Re", "Re", "Re", "Re", "Re", "B", "B", "B", "B", "B", "B", "B", "B", "B", "B", "Re", "Re", "Re", "Re", "Re", "B", "B", "B", "B", "B", "B", "B", "B", "B", "B", "Re", "Re", "Re", "Re", "Re", "B", "B", "B", "B", "B", "B", "B", "B", "B", "B", "Re", "Re", "Re", "Re", "Re", "B", "B", "B", "B", "B", "B", "B", "B", "B", "B", "Re", "Re", "Re", "Re", "Re", "B", "B", "B", "B", "B", "B", "B", "B", "B", "B", "Ca", "Ca", "Ca", "Ca", "Ca", "Ca", "Ca", "Ca", "Ca", "Ca", "Ca", "Ca", "Ca", "Ca", "Ca", "Ca", "Ca", "Ca", "Ca", "Ca", "Ca", "Ca", "Ca", "Ca", "Ca", "Ca", "Ca", "Ca", "Ca", "Ca", "Ca", "Ca"], "positions_angstrom": [[-8.69, 9.321, 5.502], [-5.793, 9.321, 5.502], [-2.896, 9.321, 5.502], [0.001, 1.864, 5.502], [-2.896, 1.864, 5.502], [-8.69, 11.529, 5.5], [-5.793, 11.529, 5.5], [-5.793, 4.072, 5.5], [0.002, 4.072, 5.5], [-2.896, 4.072, 5.5], [-8.69, 14.57, 5.502], [-8.69, 7.113, 5.502], [-5.793, 7.113, 5.502], [0.001, 7.113, 5.502], [-2.896, 7.113, 5.502], [-7.242, 13.049, 6.213], [-7.242, 5.592, 6.213], [-4.345, 5.592, 6.213], [1.45, 5.592, 6.213], [-1.448, 5.592, 6.213], [-7.242, 10.831, 6.113], [-4.345, 10.831, 6.113], [-4.345, 3.374, 6.113], [-10.139, 10.831, 6.113], [-1.447, 3.374, 6.113], [-7.242, 7.811, 6.113], [-4.345, 7.811, 6.113], [-1.447, 7.811, 6.113], [-10.139, 7.811, 6.113], [1.45, 7.811, 6.113], [-7.243, 9.321, 7.865], [-4.346, 9.321, 7.865], [-1.448, 9.321, 7.865], [-10.14, 9.321, 7.865], [-1.448, 1.864, 7.865], [-7.243, 11.536, 7.872], [-4.346, 11.536, 7.872], [-4.346, 4.079, 7.872], [1.449, 4.079, 7.872], [-1.448, 4.079, 7.872], [-10.14, 7.106, 7.872], [-7.243, 7.106, 7.872], [-4.346, 7.106, 7.872], [1.449, 7.106, 7.872], [-1.448, 7.106, 7.872], [-8.692, 13.05, 8.704], [-8.692, 5.593, 8.704], [-5.794, 5.593, 8.704], [-0.0, 5.593, 8.704], [-2.897, 5.593, 8.704], [-8.692, 10.827, 8.704], [-5.794, 10.827, 8.704], [-2.897, 10.827, 8.704], [0.0, 3.37, 8.704], [-2.897, 3.37, 8.704], [-8.692, 7.815, 8.704], [-5.794, 7.816, 8.704], [-2.897, 7.816, 8.704], [0.0, 0.358, 8.704], [0.0, 7.816, 8.704], [-8.69, 9.316, 10.4], [-5.793, 9.319, 10.41], [-2.896, 9.322, 10.4], [0.001, 1.861, 10.398], [-2.893, 1.864, 10.398], [-8.692, 11.538, 10.383], [-5.794, 11.543, 10.393], [-5.794, 4.092, 10.386], [-0.004, 4.085, 10.382], [-2.891, 4.09, 10.382], [-8.69, 14.552, 10.377], [-8.691, 7.093, 10.387], [-5.796, 7.099, 10.392], [0.001, 7.098, 10.382], [-2.896, 7.1, 10.385], [-7.247, 13.038, 11.222], [-7.242, 5.591, 11.231], [-4.341, 5.599, 11.22], [1.448, 5.589, 11.208], [-1.444, 5.586, 11.224], [-7.243, 10.829, 11.231], [-4.345, 10.838, 11.225], [-4.34, 3.392, 11.197], [-10.146, 10.839, 11.204], [-1.445, 3.376, 11.233], [-7.245, 7.801, 11.232], [-4.346, 7.809, 11.229], [-1.445, 7.802, 11.205], [-10.144, 7.792, 11.206], [1.452, 7.806, 11.21], [-7.254, 9.31, 12.928], [-4.332, 9.324, 12.918], [-1.43, 9.324, 12.858], [-10.156, 9.314, 12.869], [-1.442, 1.864, 12.936], [-7.255, 11.513, 12.941], [-4.342, 11.546, 12.934], [-4.32, 4.1, 12.895], [1.435, 4.085, 12.9], [-1.442, 4.075, 12.949], [-10.147, 7.087, 12.908], [-7.248, 7.098, 12.953], [-4.348, 7.121, 12.942], [1.468, 7.083, 12.888], [-1.447, 7.102, 12.909], [-8.689, 13.035, 13.636], [-8.702, 5.574, 13.677], [-5.786, 5.599, 13.669], [0.002, 5.6, 13.658], [-2.888, 5.602, 13.643], [-8.743, 10.828, 13.643], [-5.78, 10.838, 13.645], [-2.852, 10.854, 13.559], [0.014, 3.402, 13.7], [-2.914, 3.393, 13.665], [-8.733, 7.801, 13.634], [-5.803, 7.799, 13.685], [-2.878, 7.809, 13.648], [-0.008, 0.294, 13.652], [0.034, 7.759, 13.566], [-4.674, 14.708, 15.928], [-7.287, 11.119, 15.823], [-7.851, 16.58, 15.837], [-10.014, 13.374, 16.245], [-13.236, 11.656, 15.973], [-12.555, 15.909, 15.785], [-4.257, 7.053, 15.945], [-3.879, 11.158, 15.884], [-3.406, 13.718, 19.387], [-4.933, 9.928, 19.282], [-8.771, 9.24, 19.26], [-7.301, 13.008, 19.21], [-11.357, 11.876, 19.408], [-9.95, 15.747, 19.261], [-13.851, 14.645, 19.308], [-12.554, 18.41, 19.197], [-4.045, 5.935, 22.489], [-2.597, 9.664, 22.489], [-6.58, 8.732, 22.489], [-5.132, 12.46, 22.489], [-9.116, 11.528, 22.489], [-7.667, 15.256, 22.489], [-11.651, 14.324, 22.489], [-10.202, 18.053, 22.489], [-5.494, 14.635, 25.692], [-6.943, 10.906, 25.692], [-8.029, 17.431, 25.692], [-9.478, 13.703, 25.692], [-13.462, 12.771, 25.692], [-12.013, 16.499, 25.692], [-4.408, 8.11, 25.692], [-2.959, 11.838, 25.692]]}, "structure_relaxed_by_DFT": {"cell_angstrom": [[2.897, 7.457, 0.0], [-11.589, 7.457, 0.0], [0.0, 0.0, 31.192]], "elements": ["Re", "Re", "Re", "Re", "Re", "B", "B", "B", "B", "B", "B", "B", "B", "B", "B", "Re", "Re", "Re", "Re", "Re", "B", "B", "B", "B", "B", "B", "B", "B", "B", "B", "Re", "Re", "Re", "Re", "Re", "B", "B", "B", "B", "B", "B", "B", "B", "B", "B", "Re", "Re", "Re", "Re", "Re", "B", "B", "B", "B", "B", "B", "B", "B", "B", "B", "Re", "Re", "Re", "Re", "Re", "B", "B", "B", "B", "B", "B", "B", "B", "B", "B", "Re", "Re", "Re", "Re", "Re", "B", "B", "B", "B", "B", "B", "B", "B", "B", "B", "Re", "Re", "Re", "Re", "Re", "B", "B", "B", "B", "B", "B", "B", "B", "B", "B", "Re", "Re", "Re", "Re", "Re", "B", "B", "B", "B", "B", "B", "B", "B", "B", "B", "Ca", "Ca", "Ca", "Ca", "Ca", "Ca", "Ca", "Ca", "Ca", "Ca", "Ca", "Ca", "Ca", "Ca", "Ca", "Ca", "Ca", "Ca", "Ca", "Ca", "Ca", "Ca", "Ca", "Ca", "Ca", "Ca", "Ca", "Ca", "Ca", "Ca", "Ca", "Ca"], "positions_angstrom": [[-8.69, 9.321, 5.502], [-5.793, 9.321, 5.502], [-2.896, 9.321, 5.502], [0.001, 1.864, 5.502], [-2.896, 1.864, 5.502], [-8.69, 11.529, 5.5], [-5.793, 11.529, 5.5], [-5.793, 4.072, 5.5], [0.002, 4.072, 5.5], [-2.896, 4.072, 5.5], [-8.69, 14.57, 5.502], [-8.69, 7.113, 5.502], [-5.793, 7.113, 5.502], [0.001, 7.113, 5.502], [-2.896, 7.113, 5.502], [-7.242, 13.049, 6.213], [-7.242, 5.592, 6.213], [-4.345, 5.592, 6.213], [1.45, 5.592, 6.213], [-1.448, 5.592, 6.213], [-7.242, 10.831, 6.113], [-4.345, 10.831, 6.113], [-4.345, 3.374, 6.113], [-10.139, 10.831, 6.113], [-1.447, 3.374, 6.113], [-7.242, 7.811, 6.113], [-4.345, 7.811, 6.113], [-1.447, 7.811, 6.113], [-10.139, 7.811, 6.113], [1.45, 7.811, 6.113], [-7.243, 9.321, 7.865], [-4.346, 9.321, 7.865], [-1.448, 9.321, 7.865], [-10.14, 9.321, 7.865], [-1.448, 1.864, 7.865], [-7.243, 11.536, 7.872], [-4.346, 11.536, 7.872], [-4.346, 4.079, 7.872], [1.449, 4.079, 7.872], [-1.448, 4.079, 7.872], [-10.14, 7.106, 7.872], [-7.243, 7.106, 7.872], [-4.346, 7.106, 7.872], [1.449, 7.106, 7.872], [-1.448, 7.106, 7.872], [-8.692, 13.05, 8.704], [-8.692, 5.593, 8.704], [-5.794, 5.593, 8.704], [0.0, 5.593, 8.704], [-2.897, 5.593, 8.704], [-8.692, 10.827, 8.704], [-5.794, 10.827, 8.704], [-2.897, 10.827, 8.704], [0.0, 3.37, 8.704], [-2.897, 3.37, 8.704], [-8.692, 7.815, 8.704], [-5.794, 7.816, 8.704], [-2.897, 7.816, 8.704], [0.0, 0.358, 8.704], [0.0, 7.816, 8.704], [-8.689, 9.316, 10.412], [-5.796, 9.32, 10.428], [-2.901, 9.323, 10.414], [-0.006, 1.861, 10.413], [-2.894, 1.865, 10.414], [-8.692, 11.539, 10.382], [-5.796, 11.541, 10.389], [-5.798, 4.091, 10.381], [-0.007, 4.083, 10.382], [-2.893, 4.088, 10.381], [-8.694, 14.552, 10.378], [-8.69, 7.093, 10.383], [-5.795, 7.099, 10.39], [0.002, 7.099, 10.382], [-2.898, 7.1, 10.385], [-7.246, 13.04, 11.217], [-7.245, 5.592, 11.229], [-4.343, 5.6, 11.216], [1.446, 5.592, 11.214], [-1.448, 5.588, 11.225], [-7.244, 10.825, 11.234], [-4.346, 10.835, 11.23], [-4.343, 3.387, 11.2], [-10.146, 10.837, 11.204], [-1.45, 3.371, 11.238], [-7.246, 7.805, 11.234], [-4.347, 7.813, 11.233], [-1.446, 7.803, 11.216], [-10.145, 7.794, 11.205], [1.449, 7.809, 11.225], [-7.254, 9.307, 12.926], [-4.339, 9.325, 12.924], [-1.442, 9.332, 12.865], [-10.149, 9.316, 12.857], [-1.447, 1.856, 12.936], [-7.24, 11.518, 12.947], [-4.35, 11.55, 12.936], [-4.33, 4.102, 12.898], [1.433, 4.085, 12.906], [-1.453, 4.077, 12.949], [-10.154, 7.09, 12.908], [-7.249, 7.09, 12.945], [-4.348, 7.114, 12.952], [1.461, 7.089, 12.917], [-1.447, 7.103, 12.924], [-8.686, 13.034, 13.601], [-8.704, 5.582, 13.645], [-5.791, 5.596, 13.638], [-0.007, 5.593, 13.624], [-2.895, 5.602, 13.619], [-8.73, 10.842, 13.617], [-5.778, 10.845, 13.671], [-2.86, 10.864, 13.569], [0.004, 3.403, 13.674], [-2.924, 3.398, 13.658], [-8.732, 7.78, 13.615], [-5.807, 7.787, 13.674], [-2.884, 7.797, 13.654], [-0.002, 0.304, 13.674], [0.029, 7.755, 13.624], [-4.682, 14.756, 15.903], [-7.356, 11.28, 15.849], [-7.688, 16.757, 15.791], [-10.006, 13.942, 16.056], [-13.204, 11.652, 15.944], [-12.706, 16.09, 15.777], [-4.268, 7.063, 15.933], [-3.93, 11.209, 15.881], [-3.419, 13.754, 19.38], [-4.91, 9.957, 19.254], [-8.753, 9.259, 19.27], [-7.305, 13.058, 19.208], [-11.248, 12.012, 19.302], [-9.903, 15.884, 19.257], [-13.834, 14.718, 19.284], [-12.552, 18.468, 19.183], [-4.031, 5.94, 22.466], [-2.583, 9.669, 22.466], [-6.566, 8.737, 22.466], [-5.118, 12.465, 22.466], [-9.102, 11.533, 22.466], [-7.653, 15.261, 22.466], [-11.637, 14.329, 22.466], [-10.188, 18.058, 22.466], [-5.48, 14.64, 25.669], [-6.929, 10.912, 25.669], [-8.015, 17.436, 25.669], [-9.464, 13.708, 25.669], [-13.448, 12.776, 25.669], [-11.999, 16.504, 25.669], [-4.394, 8.115, 25.669], [-2.945, 11.844, 25.669]]}, "work_of_adhesion_is_capped": "The calculated work to part is larger than the metal's own work of cohesion, so the work of adhesion is the latter. The work to part is the interface's, and a margin of under about 0.1 J/m² doesn't settle which would break first.", "notes_on_the_results": {"warnings": ["The first layer's atoms have moved sideways against one another by 0.8 Å in rms, so that layer has turned or rearranged under the rest of the film, and the results are for that structure. In PET-MAD this placing takes 2.44 J/m² to part, against a median of 2.43 for all 16."]}, "run_times": ["search of a film's placings with PET-MAD (152 atoms): 173 s on 16 vCPUs (AMD EPYC).", "r²SCAN+rVV10 relaxation of a slab, 5 runs (32 to 152 atoms): 29 to 445 s each on 16 vCPUs (AMD EPYC, Intel Xeon)."]}